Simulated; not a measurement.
{"formula": "K2NaZnH5", "space_group": "I4/mcm", "property": "relaxed structure and formation energy", "method": {"name": "r²SCAN", "program": "dft", "known_error": "On compounds other than oxides and halides in our tests, it missed measured formation enthalpies by 0.06 eV per atom and volumes by 1.6% on average. Its competing phases and elements may have used any of our builds. Put on one zero, their energies agreed within 0.13 meV per atom in nine of ten, but about one magnetic run in fifty ended in another state."}, "notes": ["A learned potential took the relaxation's first steps, and DFT finished it. No distortion of lower symmetry was looked for, except any that an order of spins or orbitals brings, so the crystal may be unstable against one.", "The hull is built from a list of measured and predicted phases of these elements, in the same method. Most of those were relaxed by a learned potential and then loosely by DFT, which in a few left the potential's cell as it was.", "The formation energy leaves out zero-point energy, which matters with so much hydrogen.", "A label such as H1 counts that element's sites, in the structure's order.", "The formation energy is relative to bcc K, bcc Na, hcp Zn and H₂ molecules.", "Our list of phases has no other structure of this formula, so none was compared.", "The gap in r²SCAN is typically 20 to 30% too narrow, by our tests."], "values": {"formation_energy_eV_per_atom": -0.256, "energy_above_hull_meV_per_atom": 62, "cohesive_energy_eV_per_atom": 2.03, "band_gap_eV": 3.55, "gap_is_direct": false, "least_direct_gap_eV": 3.6, "density_g_per_cm3": 1.95, "volume_Å3_per_atom": 16.2, "magnetic_order": "none", "dimensions_of_bonding": 3, "is_polar": false, "nearest_neighbours_Å": {"Zn–H": 1.63, "Na–H": 2.62, "K–H": 2.64}, "neighbours": {"K": "8 H (2 at 2.64, 2 at 2.74 and 4 at 2.87 Å)", "Na": "10 H (2 at 2.62 and 8 at 3.09 Å)", "Zn": "4 H at 1.63 Å [ZnH₄ tetrahedron]", "H1": "2 Na at 2.62 Å and 4 K at 2.74 Å", "H2": "1 Zn at 1.63 Å, 3 K (1 at 2.64 and 2 at 2.87 Å) and 2 Na at 3.09 Å"}, "shortest_distances_of_other_pairs_Å": {"K–Zn": 3.24, "Na–Zn": 3.73, "K–Na": 3.79, "K–K": 3.82}, "lowest_mixture_of_other_formulas": [{"formula": "K2ZnH4", "space_group": "Pnma", "share_of_atoms": 0.778, "formation_energy_eV_per_atom": -0.327, "structure_is_from": "the Materials Project"}, {"formula": "NaH", "space_group": "Fm-3m", "share_of_atoms": 0.222, "formation_energy_eV_per_atom": -0.288, "structure_is_from": "the Materials Project"}], "energy_above_that_mixture_meV_per_atom": 62}, "structure": {"cell": {"a": 7.46, "c": 10.483}, "sites": [["K", "8h", 0.1813, 0.6813, 0], ["Na", "4a", 0, 0, 0.25], ["Zn", "4b", 0, 0.5, 0.25], ["H", "4c", 0, 0, 0], ["H", "16l", 0.1259, 0.6259, 0.3402]], "relaxed_in": "r²SCAN", "before_relaxation": {"source": "a calculated one from the Alexandria database", "space_group": "I4/mcm", "cell": {"a": 7.431, "c": 10.566}, "sites": [["K", "8h", 0.1815, 0.6815, 0], ["Na", "4a", 0, 0, 0.25], ["Zn", "4b", 0, 0.5, 0.25], ["H", "4c", 0, 0, 0], ["H", "16l", 0.1278, 0.6278, 0.3405]]}}, "notes_on_the_results": {"notes": ["Through its 10 H, Na shares edges with 4 Na and 4 Zn, and corners with 2 Na. Through its 4 H, Zn shares edges with 4 Na. That count leaves out K.", "No moments survive from a start with parallel spins.", "The band gap is indirect, from the zone-boundary point k = (0, 0, 1) to Γ. The least direct gap lies at Γ. Here k is in the reciprocal axes of the conventional cell."]}, "run_times": {"relaxation_and_ground_state": ["The learned potential PET-MAD, first guess at the structure, which DFT may not use (18 atoms): 16 s on 4 vCPUs (AMD EPYC).", "r²SCAN single point, 2 runs (18 atoms): 11 s (3×3×3 k-mesh, spin-polarised) and 12 s (5×5×5 k-mesh) on 4 vCPUs (Intel Xeon).", "r²SCAN relaxation (18 atoms, 3×3×3 k-mesh, 5 steps): 15 s on 4 vCPUs (Intel Xeon).", "r²SCAN single point with band energies, 2 runs (18 atoms, 3×3×3 k-mesh): 10 s (bands at 6 k-points) and 15 s (bands at 38 k-points) on 4 vCPUs (Intel Xeon).", "Together these used 5.3 vCPU-minutes."]}}